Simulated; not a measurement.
{"title": "Infrared bands before and after a step. SiH₂Cl₂(g) → SiH₂Cl* + Cl*, at two bonded surface atoms (bare Si and bare Ge) on otherwise H-covered Si(110)", "sort": "dissociative adsorption", "process": "epitaxy on Si from the vapour, or its doping, pretreatment or contamination", "equation": "SiH₂Cl₂(g) → SiH₂Cl* + Cl*", "surface": "H-covered Si(110): unreconstructed. Each dangling bond bears H, except at the reacting site. The site is two bonded surface atoms (Si and Ge), which are bare. What it costs to uncover a site isn't counted. In the equation, * marks a group on the surface.", "molecules": ["dichlorosilane"], "series": [{"series": "dissociative adsorption, as the site's atoms change (reaction: SiH₂Cl₂(g) → SiH₂Cl* + Cl*; crystal: Si; face: (110); cover of the other sites: H; site: two bonded surface atoms)", "what_changes": "the site's atoms", "here": "at two bonded surface atoms (bare Si and bare Ge)"}, {"series": "dissociative adsorption, as the face changes (reaction: SiH₂Cl₂(g) → SiH₂Cl* + Cl*; crystal: Si; cover of the other sites: H; site's atoms: Si and Ge)", "what_changes": "the face", "here": "(110), at two bonded surface atoms (bare Si and bare Ge)"}, {"series": "dissociative adsorption, as the reaction changes (crystal: Si; face: (110); cover of the other sites: H; at two bonded surface atoms (bare Si and bare Ge))", "what_changes": "the reaction", "here": "SiH₂Cl₂(g) → SiH₂Cl* + Cl*"}], "method": {"structures": "The slab has 5 atomic layers, and was built at the bulk's r²SCAN+rVV10 lattice constants. Its lowest layer is held, as is the underside's ending of H. The top's reconstruction and cover were chosen, and weren't tested against others. A learned potential (or in a few steps a rule) proposed the step's product, and r²SCAN+rVV10 in our DFT code relaxed it and the surface before the step. Lower forms may exist. The periodic cell is 11.53 by 10.87 Å at 90°, with about 10 Å of vacuum along z. For this record each method relaxed all but the 24 held atoms again, in that same cell, by our quasi-Newton optimiser on VASP's forces, to 0.015 eV/Å unless a doubt says otherwise.", "dft": "Plane-wave PAW DFT in VASP 6.6.1, with a cutoff of 520 eV, a 2×2 mesh of k-points shifted from Γ by 0.5 and 0.5 of a step, Gaussian smearing of 0.02 eV, a dipole correction, and no spin unless a note says so. A value is r²SCAN+rVV10's unless it names another method.", "vibrations": "Each method's force constants are from central differences of its forces, at ±0.03 Å, or ±0.015 Å for an H on C, N, O, F or another H. Only the atoms whose positions are listed move: the added and the reacting groups, some other groups whose bond to H the step stretches, shortens or turns, and some of the atoms that hold them. The others are held in place, and atoms that a translation of the slab relates share their constants.", "bands": "A band gathers nearby modes with one assignment, and gives their summed intensity and their mean wavenumber, weighted by the intensities of r²SCAN+rVV10's modes. Another method's modes, and those with every moving H replaced by D, are matched by overlap, and left out where that is poor. Modes under 300 cm⁻¹ aren't given, nor the slab's own, nor most that are dark because like groups move out of phase. A band's coupling is the kinetic energy that the held neighbours would have as free masses, as a share of its own. It's stated from 4%, where the band is less sure, and the band is left out from 8%, or from 30% for a ligand's own motion. Some that are given still lie among the slab's own phonons, and would mix with them.", "assignments": "Our code makes the assignments, by each bond's share of the potential energy and the bends' kinetic energies. Shares are rough for bends, and for bonds in a ring or a bridge, so a name with a share under half is unsure too. “On” lists a group's bonded neighbours, and a dash says nothing of a bond's order. A force constant is the Cartesian one between the bond's two atoms, along the bond, and not a valence one.", "intensities": "An intensity is the usual double-harmonic one, per mole of cells, for only the named directions of the field. The normal one is from the slope of the whole cell's dipole, so it includes the slab's screening, and is that for a field in the vacuum. That slope is found from the forces in fields of ±0.1 V/Å. The in-plane one sums both directions, from PBEsol's Born charges by perturbation theory, with no dipole correction. These are rough on so few k-points, and what their sum misses zero by is taken off the slab's own heavy atoms. ", "anharmonicity": "“With anharmonicity” is an estimate for stretches of H, which takes each bond as a Morse oscillator whose exponent is from DFT's forces at ±0.06 Å, with one exponent for all of a carbon's H. It's rough for hydrogen-bonded groups."}, "known_errors": ["Against 31 measured bands of groups on semiconductors, r²SCAN+rVV10's wavenumbers (with anharmonicity for stretches of H, and otherwise harmonic) are a median 0.6% off, or 12 cm⁻¹, with 12 too high. 30 are within 6%, and the worst is 7% off. Of 23 differences of 20 cm⁻¹ or more between like bands, 23 have the right sign, and their median error is 30%. That passed our marks, which were a median of 2.5%, nine in ten within 6%, four signs in five, and differences to 50%.", "Intensities weren't checked on surfaces. In 21 measured bands of 8 small gases, r²SCAN+rVV10's are a median 18% off, and lie between 0.7 and 1.6 times the measured ones, which are themselves unsure by 10 to 20%.", "The former's intensities of over 10 km/mol changed by a median of under 1% (at most 87%).", "The former's intensities of over 10 km/mol changed by a median 3% (at most 25%).", "Wavenumbers are unscaled, and are for this one structure at rest, with its periodic images moving in phase. Overtones, Fermi resonances, line widths, temperature, other conformers and sites, and coupling to groups that are held are all left out."], "before_the_step": {"moving_atoms": "Si₃H₃", "modes_given": "9 of 18", "bands": [{"assignment": "Si–H stretch of SiH on three Si", "at": "Si8 Si9", "modes": 2, "harmonic_per_cm": {"r²SCAN+rVV10": 2141, "rev-vdW-DF2": 2065, "PBEsol": 2081}, "with_anharmonicity_per_cm": 2061, "harmonic_with_D_per_cm": 1540, "bond_Å": {"r²SCAN+rVV10": 1.496, "rev-vdW-DF2": 1.509, "PBEsol": 1.509}, "force_constant_eV_per_Å2": 15.7}, {"assignment": "Si–H stretch of SiH on Ge and two Si", "at": "Si4", "modes": 1, "harmonic_per_cm": {"r²SCAN+rVV10": 2130, "rev-vdW-DF2": 2049, "PBEsol": 2064}, "with_anharmonicity_per_cm": 2049, "harmonic_with_D_per_cm": 1531, "bond_Å": {"r²SCAN+rVV10": 1.497, "rev-vdW-DF2": 1.511, "PBEsol": 1.512}, "force_constant_eV_per_Å2": 15.6}, {"assignment": "bend of SiH on three Si", "at": "Si8 Si9", "mixed_with": "bend of SiH on Ge and two Si (14%)", "modes": 4, "harmonic_per_cm": {"r²SCAN+rVV10": 625, "rev-vdW-DF2": 602, "PBEsol": 588}, "range_per_cm": [618, 634], "harmonic_with_D_per_cm": 467, "normal_intensity_km_per_mol": {"r²SCAN+rVV10": 2.0, "rev-vdW-DF2": 1.8, "PBEsol": 2.3}}, {"assignment": "bend of SiH on Ge and two Si", "at": "Si4", "share_percent": 69, "mixed_with": "bend of SiH on three Si (28%)", "modes": 2, "harmonic_per_cm": {"r²SCAN+rVV10": 615, "rev-vdW-DF2": 591, "PBEsol": 578}, "range_per_cm": [613, 638], "harmonic_with_D_per_cm": 455, "normal_intensity_km_per_mol": {"r²SCAN+rVV10": 1.7, "rev-vdW-DF2": 1.9, "PBEsol": 0.2}}], "agreement": "rev-vdW-DF2's wavenumbers lie a mean 3.7% below r²SCAN+rVV10's. PBEsol's wavenumbers lie a mean 4.5% below r²SCAN+rVV10's.", "positions_Å": "Si4 1.93 2.68 13.63; Si8 3.84 6.80 13.62; Si9 7.69 6.79 13.62; H75 1.85 3.59 14.81; H78 3.85 5.91 14.82; H79 7.68 5.91 14.83"}, "after_the_step": {"moving_atoms": "GeSi₅H₅Cl₂", "modes_given": "18 of 39", "bands": [{"assignment": "Si–H stretch of SiH₂ on Cl and Ge", "at": "Si83", "modes": 1, "harmonic_per_cm": {"r²SCAN+rVV10": 2254, "rev-vdW-DF2": 2181, "PBEsol": 2169}, "with_anharmonicity_per_cm": 2176, "harmonic_with_D_per_cm": 1625, "normal_intensity_km_per_mol": {"r²SCAN+rVV10": 0.5, "rev-vdW-DF2": 0.5, "PBEsol": 0.8}, "bond_Å": {"r²SCAN+rVV10": 1.476, "rev-vdW-DF2": 1.488, "PBEsol": 1.493}, "force_constant_eV_per_Å2": 17.4}, {"assignment": "Si–H stretch of SiH₂ on Cl and Ge", "at": "Si83", "modes": 1, "harmonic_per_cm": {"r²SCAN+rVV10": 2204, "rev-vdW-DF2": 2130, "PBEsol": 2133}, "with_anharmonicity_per_cm": 2125, "harmonic_with_D_per_cm": 1580, "bond_Å": {"r²SCAN+rVV10": 1.483, "rev-vdW-DF2": 1.496, "PBEsol": 1.499}, "force_constant_eV_per_Å2": 16.8}, {"assignment": "Si–H stretch of SiH on three Si", "at": "Si8 Si9", "modes": 2, "harmonic_per_cm": {"r²SCAN+rVV10": 2182, "rev-vdW-DF2": 2106, "PBEsol": 2110}, "range_per_cm": [2179, 2184], "with_anharmonicity_per_cm": 2104, "harmonic_with_D_per_cm": 1569, "bond_Å": {"r²SCAN+rVV10": 1.489, "rev-vdW-DF2": 1.502, "PBEsol": 1.504}, "force_constant_eV_per_Å2": 16.3}, {"assignment": "Si–H stretch of SiH on Ge and two Si", "at": "Si4", "modes": 1, "harmonic_per_cm": {"r²SCAN+rVV10": 2152, "rev-vdW-DF2": 2075, "PBEsol": 2089}, "with_anharmonicity_per_cm": 2073, "harmonic_with_D_per_cm": 1548, "bond_Å": {"r²SCAN+rVV10": 1.494, "rev-vdW-DF2": 1.507, "PBEsol": 1.508}, "force_constant_eV_per_Å2": 15.9}, {"assignment": "scissor of SiH₂ on Cl and Ge", "at": "Si83", "modes": 1, "harmonic_per_cm": {"r²SCAN+rVV10": 929, "rev-vdW-DF2": 893, "PBEsol": 869}, "harmonic_with_D_per_cm": 670}, {"assignment": "wag of SiH₂ on Cl and Ge", "at": "Si83", "modes": 1, "harmonic_per_cm": {"r²SCAN+rVV10": 807, "rev-vdW-DF2": 776, "PBEsol": 755}, "harmonic_with_D_per_cm": 601}, {"assignment": "twist of SiH₂ on Cl and Ge", "at": "Si83", "modes": 1, "harmonic_per_cm": {"r²SCAN+rVV10": 709, "rev-vdW-DF2": 679, "PBEsol": 664}, "harmonic_with_D_per_cm": 505, "normal_intensity_km_per_mol": {"r²SCAN+rVV10": 1.7, "rev-vdW-DF2": 1.3, "PBEsol": 1.0}}, {"assignment": "bend of SiH on three Si", "at": "Si8 Si9", "modes": 4, "harmonic_per_cm": {"r²SCAN+rVV10": 628, "rev-vdW-DF2": 604, "PBEsol": 587}, "range_per_cm": [608, 651], "harmonic_with_D_per_cm": 468, "normal_intensity_km_per_mol": {"r²SCAN+rVV10": 1.5, "rev-vdW-DF2": 1.4, "PBEsol": 1.0}}, {"assignment": "bend of SiH on Ge and two Si", "at": "Si4", "modes": 2, "harmonic_per_cm": {"r²SCAN+rVV10": 628, "rev-vdW-DF2": 604, "PBEsol": 590}, "harmonic_with_D_per_cm": 470, "normal_intensity_km_per_mol": {"r²SCAN+rVV10": 1.9, "rev-vdW-DF2": 1.9, "PBEsol": 1.5}}, {"assignment": "Si–Cl stretch of Cl on Si", "at": "Cl84 Cl85", "modes": 2, "harmonic_per_cm": {"r²SCAN+rVV10": 529, "rev-vdW-DF2": 506, "PBEsol": 519}, "range_per_cm": [510, 540], "by_field_per_cm": {"normal": 539, "in_plane": 526}, "harmonic_with_D_per_cm": 524, "bond_Å": {"r²SCAN+rVV10": 2.071, "rev-vdW-DF2": 2.09, "PBEsol": 2.077}, "force_constant_eV_per_Å2": 13.8}, {"assignment": "rock of SiH₂ on Cl and Ge", "at": "Si83", "share_percent": 80, "modes": 1, "harmonic_per_cm": {"r²SCAN+rVV10": 475, "rev-vdW-DF2": 453, "PBEsol": 443}, "harmonic_with_D_per_cm": 369, "normal_intensity_km_per_mol": {"r²SCAN+rVV10": 1.0, "rev-vdW-DF2": 1.0, "PBEsol": 1.0}, "in_plane_intensity_km_per_mol": {"PBEsol": 0.4}}, {"assignment": "Ge–Si stretch of SiH₂ on Cl and Ge", "at": "Si83", "coupling_percent": 4, "modes": 1, "harmonic_per_cm": {"r²SCAN+rVV10": 328, "rev-vdW-DF2": 314, "PBEsol": 320}, "harmonic_with_D_per_cm": 316, "normal_intensity_km_per_mol": {"r²SCAN+rVV10": 0.0, "rev-vdW-DF2": 0.0, "PBEsol": 0.0}, "in_plane_intensity_km_per_mol": {"PBEsol": 0.9}, "bond_Å": {"r²SCAN+rVV10": 2.401, "rev-vdW-DF2": 2.416, "PBEsol": 2.4}, "force_constant_eV_per_Å2": 7.7}], "agreement": "rev-vdW-DF2's wavenumbers lie a mean 3.9% below r²SCAN+rVV10's, and it agrees on the order of 19 of 19 pairs of bands 20 to 200 cm⁻¹ apart. PBEsol's wavenumbers lie a mean 4.7% below r²SCAN+rVV10's, and it agrees on the order of 19 of 19 pairs of bands 20 to 200 cm⁻¹ apart.", "positions_Å": "Ge2 3.84 1.33 13.70; Si4 1.91 2.73 13.63; Si5 5.79 2.69 13.61; Si8 3.82 6.85 13.66; Si9 7.71 6.81 13.62; H75 1.90 3.60 14.85; H78 3.76 6.00 14.88; H79 7.78 5.97 14.85; Si83 3.77 0.24 15.83; Cl84 5.80 3.91 15.30; Cl85 5.41 0.72 16.97; H86 2.56 0.72 16.55; H87 3.74 -1.24 15.76"}, "difference_spectrum": {"about": "r²SCAN+rVV10's harmonic spectrum of the moving groups alone, after the step less before, for a field along the normal, with Gaussian lines 20 cm⁻¹ wide at half height. These are its largest peaks above 990 cm⁻¹ that come from the bands given, each as the km/mol of one line of the same height. A band that only shifts makes a loss beside a gain, though one of the two can be too low or too weak to be listed. Gases aren't included. Nor are any groups that were held, whose intensities can change by as much or more, as an adsorbate screens or turns them.", "peaks": [{"per_cm": 2202, "mostly": "Si–H stretch of SiH₂ on Cl and Ge"}, {"per_cm": 2183, "mostly": "Si–H stretch of SiH on three Si"}, {"per_cm": 2140, "mostly": "Si–H stretch of SiH on three Si"}], "held_groups": "By PBEsol's forces in fields of ±0.1 V/Å, and with each bond as a local mode, the held bonds' stretches' summed normal intensity goes from 48 to 35 km/mol for 7 Si–H."}, "run_times": ["r²SCAN+rVV10 relaxation in VASP, after a rough warm-up in PBEsol, 2 runs (82 to 87 atoms): 364 to 572 s each on 32 vCPUs (AMD EPYC).", "r²SCAN+rVV10 force constants and dipole derivatives by finite differences in VASP, after a rough warm-up in PBEsol, 6 runs (82 to 87 atoms): 1,568 to 5,818 s each on 32 vCPUs (AMD EPYC, Intel Xeon).", "r²SCAN+rVV10 forces in two fields along the normal in VASP, after a rough warm-up in PBEsol, 2 runs (82 to 87 atoms): 475 to 657 s each on 32 vCPUs (AMD EPYC).", "rev-vdW-DF2 relaxation in VASP, after a rough warm-up in PBEsol, 2 runs (82 to 87 atoms): 666 to 691 s each on 16 vCPUs (AMD EPYC).", "rev-vdW-DF2 force constants and dipole derivatives by finite differences in VASP, after a rough warm-up in PBEsol, 3 runs (82 to 87 atoms): 4,931 to 7,741 s each on 16 vCPUs (AMD EPYC, Intel Xeon).", "rev-vdW-DF2 forces in two fields along the normal in VASP, after a rough warm-up in PBEsol, 2 runs (82 to 87 atoms): 429 to 555 s each on 16 vCPUs (AMD EPYC).", "PBEsol relaxation in VASP, after a rough warm-up in PBEsol, 2 runs (82 to 87 atoms): 327 to 599 s each on 16 vCPUs (AMD EPYC).", "PBEsol force constants and dipole derivatives by finite differences in VASP, after a rough warm-up in PBEsol, 3 runs (82 to 87 atoms): 2,596 to 3,814 s each on 16 vCPUs (AMD EPYC).", "PBEsol Born charges by perturbation theory in VASP, after a rough warm-up in PBEsol, 2 runs (82 to 87 atoms): 1,117 to 1,654 s each on 16 vCPUs (AMD EPYC, Intel Xeon).", "PBEsol forces in two fields along the normal in VASP, after a rough warm-up in PBEsol, 2 runs (82 to 87 atoms): 232 to 413 s each on 16 vCPUs (AMD EPYC)."]}